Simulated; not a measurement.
{"formula": "Mn2FeAl", "space_group": "Imm2", "property": "altermagnetism and spin splitting", "method": {"name": "r²SCAN", "program": "dft", "known_error": "Its classing of a given order agreed with a second analysis for all 137 antiferromagnets in our tests, so it is as sure as the calculated order and structure."}, "notes": ["The remaining notes are on the crystal's structure and ground state.", "r²SCAN puts the magnetic metals Cr, Fe and Co too low in energy beside many of their compounds, so one that has been made can seem unstable, most of all where that element is among its competing phases.", "r²SCAN can give a metal moments that are too large, or that the real one lacks, and can choose the wrong order.", "r²SCAN's large moments on Mn made several metals' volumes over 5% too large in our tests."], "structure": {"cell": {"a": 3.42, "b": 3.987, "c": 7.6}, "sites": [["Mn", "2a", 0, 0, 0], ["Mn", "2b", 0, 0.5, 0.2493], ["Fe", "2a", 0, 0, 0.5086], ["Al", "2b", 0, 0.5, 0.7543]], "relaxed_in": "r²SCAN", "starting_structure": "a calculated one from the Alexandria database"}, "values": {"is_altermagnet": false, "largest_spin_moment_within_a_sphere_μB": 3.22}, "ground_state": {"method": "r²SCAN", "program": "dft", "energy_above_hull_meV_per_atom": 25, "magnetic_order": "antiferromagnetic"}, "notes_on_the_results": {"notes": ["In the calculated order, spins are parallel out to 2.50 Å, and opposed in all of the Mn1–Mn2 pairs at 2.56 Å and in none of the Fe–Mn1 pairs at 2.63 Å. An element's sites are numbered as they come in the structure. The real crystal's pattern can be another.", "It isn't an altermagnet, since a translation takes one spin's atoms to the other's, which makes the two spins' bands the same at every k-point. None of the orders that were searched is one.", "The remaining notes are on the crystal's structure and ground state.", "The crystal's relaxation began in space group F-43m with 4 atoms in the primitive cell, and didn't keep that symmetry."]}}